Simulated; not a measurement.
{"formula": "BaSrCu4", "space_group": "Immm", "property": "optical response and colour of a metal", "method": {"name": "r²SCAN", "program": "dft", "known_error": "In our tests on 21 metals, its reflectance near 633 nm missed the measured one by 4 percentage points in the median, but by 19 to 28 in copper, TiN and AuAl₂, and in an earlier test by 38 in VN."}, "notes": ["The spectrum is that of independent particles, without local fields or spin–orbit coupling. The free electrons' damping isn't calculated, but taken as 0.1 eV. The transitions between bands are smeared by 0.1 eV, and their lifetimes, which would smooth peaks and dips, are left out.", "A reflectance is a flat surface's at normal incidence, and the colour is that of its mirror reflection in daylight. They and ε are means over polarisations. The film is free-standing and has that mean ε, and the sunlight is AM1.5G. The sphere is far smaller than the wavelength, and a value for a range is a mean over photon energy.", "r²SCAN puts the filled d bands of Cu too high, so any transitions from them begin too low, in a true metal by some tenths of an eV.", "The lowest plasmon is taken as the first energy at which ε₁ rises through zero with an ε₂ under 2, or under 5 if that zero is sharp. The strongest peak of energy loss can lie far higher."], "values": {"unscreened_plasma_energy_of_free_electrons_eV": 4.19, "least_unscreened_plasma_energy_over_polarisations_eV": 3.52, "polarisation_of_plasmon_and_onset": "along a", "lowest_plasmon_eV": 6.83, "interband_onset_eV": null, "reflectance_percent": {"450 nm": 48, "550 nm": 50, "633 nm": 52, "650 nm": 52}, "permittivity_at_633_nm": {"ε1": -3.8, "ε2": 12}, "interband_ε2": {"0.5 eV": 45, "0.75 eV": 37, "1 eV": 19, "1.25 eV": 18, "1.5 eV": 16, "2 eV": 12, "3 eV": 8.2, "5 eV": 3.1}, "plasmonic_quality_−ε1/ε2_at_633_nm": 0.31, "colour_CIELAB": {"L*": 76, "a*": 0, "b*": 2, "C*": 2}, "sunlight_absorbed_by_an_opaque_piece_percent": 42, "daylight_through_a_10_nm_film_percent": 36, "width_of_hyperbolic_range_eV": 0.0, "absorption_of_a_small_sphere_in_water_um2_per_um3": {"400 to 700 nm": 23, "700 to 1350 nm": 8.1}, "mean_interband_ε2_from_800_to_2500_nm": 26}, "structure": {"cell": {"a": 4.285, "b": 7.434, "c": 8.764}, "sites": [["Ba", "2a", 0, 0, 0], ["Sr", "2c", 0.5, 0.5, 0], ["Cu", "8l", 0, 0.3335, 0.2462]], "relaxed_in": "r²SCAN", "starting_structure": "a calculated one from the Alexandria database"}, "ground_state": {"method": "r²SCAN", "program": "dft", "energy_above_hull_meV_per_atom": 47, "magnetic_order": "none"}, "notes_on_the_results": {"notes": ["The free electrons' plasma energy is 4.19 eV (4.6 along a, 4.4 along b and 3.5 along c). The plasmon is given for light polarised along a, where the crystal conducts best. With the transitions between bands, the lowest plasmon lies at 6.83 eV, where that polarisation's ε₁ rises through zero and ε₂, with the free electrons' part, is 1.0. By axis, the lowest plasmons are: 6.83 eV along a, 6.89 eV along b and 7.87 eV (a zero at 1.41 eV is too damped) along c.", "For light polarised along a, the ε₂ of the transitions between bands is already over 1 at 0.3 eV, the lowest energy that is looked at, so no onset is given. A clear window, in which it stays under 1 just above the plasmon, is looked for only where the plasmon lies under 5 eV.", "At 633 nm, by axis, ε is −6.3 + 13i along a, −6.5 + 14i along b and 1.5 + 9.1i along c. Depending on the polarisation, it reflects 59% along a, 59% along b and 38% along c, a contrast of 22 points by the unrounded values.", "Between 0.5 and 5 eV, a small sphere of it in water absorbs with its most prominent peak at 4.95 eV, where its cross-section for each volume is 175 μm² per μm³ and ε is −2.8 + 2.1i for the polarisation that absorbs most. The sphere's plasmon needs ε₁ near −3.5 and a small ε₂.", "From 1.41 eV to 4.03 eV, ε₁ is negative for one polarisation and positive for another, and that is the widest of several such stretches. But to count as hyperbolic it has to be larger in size than ε₂ in both, and no such range is 0.05 eV wide. Within that stretch it comes nearest at 3.48 eV, where ε is −3.9 + 5.8i along a, −4.3 + 5.9i along b and 2.3 + 6.9i along c."]}, "run_times": {"this_property": ["r²SCAN single point with independent-particle optics (6 atoms, 500 k-points, 250-point k-mesh for the optics, 99 bands, k·p interpolation between the k-points): 80 s on 4 vCPUs (AMD EPYC)."]}}